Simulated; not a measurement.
{"material": "P4/mmm NbIr(110) on Immm Ti₃B₄(001)", "family": "joints between two conductors", "design": {"substrate": "Ti3B4", "film": "NbIr", "fit": 1}, "method": "One abrupt interface between two stoichiometric slabs in vacuum, at 0 K, with the film strained to the substrate. Indices are on the axes of each space group's standard setting. Each crystal was relaxed beforehand in r²SCAN+rVV10 in VASP. The learned potential PET-MAD ranked its faces and endings, and with D3 chose the arrangement, and but for magnetic metals and some other magnets set the film's thinning and inner displacements and each slab's far face, which DFT holds as they are. r²SCAN+rVV10 in our DFT code (PAW, 480 eV, dipole correction) relaxed up to 6 Å on each side of the interface, and the same atoms of each slab alone, for up to three pairs of endings. The values are those of the pair with the highest work of separation less the cost of its two cuts, which is the potential's less what the bare slabs gain in DFT.", "check_against_measurements": {"summary": "The works were compared with published values for 30 pairs. The 6 pairs of solid elements, whose values rest on estimated surface energies, were 0.27 J/m² off (root mean square), but the 24 of a metal on a carbide, nitride or boride, mostly measured as liquid drops and then raised by 28% (the median by which the solid metals' calculated surface energies exceed their liquids' measured surface tensions), were 1.3 J/m² too high on average, and their differences hardly beat predicting none (1.15 against 1.26 J/m²). The work functions of 41 faces, nearly all of elements, were 0.31 eV off, and 0.11 eV too low on average. Works between other compounds, and the distance, are unchecked. About a fifth of the library was added after this comparison: most of its magnets, ordered alloys and semimetals, every crystal of over 24 atoms, and those with Pr, Nd or a noble gas.", "properties": {"work of separation": {"bar": "missed, with an error in a change of 1.18 J/m², against a bar of 0.45 and 1.44 for predicting no change", "least_change_taken_as_resolved": "1.45 J/m²"}, "contact potential": {"bar": "missed, with an error in a change of 0.41 eV, against a bar of 0.30 and 0.82 for predicting no change", "least_change_taken_as_resolved": "0.45 eV"}}}, "warnings": ["Nothing tests how far the two crystals would react in time, or whether this interface could be grown. Other faces, endings or oxygen contents can give very different values."], "substrate": {"formula": "Ti3B4", "space_group": "Immm", "lattice_lengths_A": [3.033, 3.254, 13.715], "face": "(001)", "cells_in_the_ending": 1, "outer_planes_before_relaxing": "Ti, B at 0.7 Å, B at 1.7 Å, Ti at 2.5 Å", "on_the_relaxed_bare_face": "each element's outermost atom lies at a depth of 0.0 Å for Ti and 0.7 Å for B", "bare_work_function_eV": 3.84}, "film": {"formula": "NbIr", "space_group": "P4/mmm", "lattice_lengths_A": [2.853, 2.853, 3.857], "face": "(110)", "cells_in_the_ending": 1, "outer_planes_before_relaxing": "NbIr, NbIr at 2.0 Å", "on_the_relaxed_bare_face": "each element's outermost atom lies at a depth of 0.0 Å for Nb and 0.2 Å for Ir", "note": "The lattice lengths are the unstrained crystal's, and the bare levels the strained film's.", "bare_work_function_eV": 4.59}, "fit": "5 cells of NbIr(110) on 8 of Ti₃B₄(001), with [2-21] along [110], in 79.0 Å² and 172 atoms; the film is strained by +3.0% and −1.4% in the plane and −0.9% along its normal", "values": {"work_of_separation_J_per_m2": 3.99, "shortest_distance_across_A": 2.37, "contact_potential_eV": 0.75}, "standard_errors": {}, "definitions": {"work_of_separation_J_per_m2": "The energy to part the interface into two relaxed slabs, with the film still strained.", "shortest_distance_across_A": "The shortest distance between an atom of the substrate and one of the film.", "contact_potential_eV": "The film's work function less the substrate's, on the bare faces that join."}, "search": ["the learned potential PET-MAD, with D3's dispersion, relaxed 32 placings, and has a work of separation of 4.70 J/m² for this one", "Ti₃B₄ ends, before relaxing and in one cell of its face, in Ti, B at 0.7 Å, B at 1.7 Å, Ti at 2.5 Å", "NbIr ends, before relaxing and in one cell of its face, in NbIr, NbIr at 2.0 Å", "NbIr's (110) is (100) on the fcc-like axes that are often used for it"], "other_endings": [], "bonding": "shortest distance across 2.37 Å (Ir–B, the film's atom first); contacts within 1.17 times their covalent radii and 0.7 Å of both atoms' shortest: Ir–B 1.3 per nm² at 2.37 Å, Ir–Ti 15.2 per nm² at 2.46–3.13 Å, Nb–Ti 15.2 per nm² at 2.58–3.10 Å, Nb–B 1.3 per nm² at 2.73 Å", "structure": {"cell_A": [[6.067, 6.508, 0.0], [-6.067, 6.508, 0.0], [0.0, 0.0, 38.4]], "symbols": "Ti B B Ti B B Ti Ti B B Ti B B Ti Ti B B Ti B B Ti Ti B B Ti B B Ti Ti B B Ti B B Ti Ti B B Ti B B Ti Ti B B Ti B B Ti Ti B B Ti B B Ti Ti B B Ti B B Ti Ti B B Ti B B Ti Ti B B Ti B B Ti Ti B B Ti B B Ti Ti B B Ti B B Ti Ti B B Ti B B Ti Ti B B Ti B B Ti Ti B B Ti B B Ti Nb Ir Nb Ir Nb Ir Nb Ir Nb Ir Nb Ir Nb Ir Nb Ir Nb Ir Nb Ir Nb Ir Nb Ir Nb Ir Nb Ir Nb Ir Nb Ir Nb Ir Nb Ir Nb Ir Nb Ir Nb Ir Nb Ir Nb Ir Nb Ir Nb Ir Nb Ir Nb Ir Nb Ir Nb Ir Nb Ir", "substrate_atoms": 112, "positions_from_the_learned_potential_A": [[-3.04, 4.88, 7.17], [-1.52, 6.51, 7.83], [-0.0, 3.25, 8.76], [-1.52, 4.88, 9.63], [-0.0, 3.25, 10.53], [-1.52, 3.26, 11.44], [-0.0, 4.88, 12.16], [-1.52, 6.51, 13.93], [-3.03, 4.89, 14.67], [-1.51, 4.89, 15.59], [-3.04, 3.27, 16.46], [-1.52, 4.91, 17.38], [0.0, 4.88, 18.33], [-1.57, 3.27, 18.99], [-3.04, 8.14, 7.17], [-1.52, 9.76, 7.83], [-0.0, 6.51, 8.76], [-1.52, 8.14, 9.63], [-0.0, 6.51, 10.53], [-1.52, 6.51, 11.44], [-0.0, 8.14, 12.16], [-1.52, 9.76, 13.93], [-3.03, 8.14, 14.65], [-1.5, 8.13, 15.56], [-3.04, 6.52, 16.44], [-1.5, 8.12, 17.32], [0.06, 8.14, 18.22], [-1.51, 6.58, 19.02], [-0.0, 1.63, 7.17], [1.51, 3.25, 7.83], [-3.04, 6.51, 8.76], [1.51, 1.63, 9.63], [-3.03, 6.51, 10.53], [-4.55, 6.51, 11.44], [-3.03, 8.14, 12.16], [1.52, 3.25, 13.93], [-0.01, 1.63, 14.65], [1.5, 1.63, 15.56], [6.05, 6.5, 16.48], [1.5, 1.63, 17.33], [-3.03, 8.14, 18.12], [-4.63, 6.6, 18.97], [-0.0, 4.88, 7.17], [1.51, 6.51, 7.83], [3.03, 3.25, 8.76], [1.51, 4.88, 9.63], [3.03, 3.25, 10.53], [1.52, 3.26, 11.44], [3.03, 4.88, 12.16], [1.52, 6.51, 13.93], [-0.0, 4.88, 14.67], [1.51, 4.87, 15.59], [-0.02, 3.26, 16.48], [1.52, 4.85, 17.37], [3.04, 4.8, 18.19], [1.53, 3.19, 19.03], [-0.0, 8.14, 7.17], [1.51, 9.76, 7.83], [3.03, 6.51, 8.76], [1.51, 8.14, 9.63], [3.03, 6.51, 10.53], [1.52, 6.51, 11.44], [3.03, 8.14, 12.16], [1.52, 9.76, 13.93], [0.01, 8.13, 14.65], [1.52, 8.14, 15.56], [0.02, 6.5, 16.48], [1.53, 8.15, 17.32], [3.03, 8.14, 18.13], [1.57, 6.49, 18.99], [-0.0, 11.39, 7.17], [-4.55, 6.51, 7.83], [3.03, 9.76, 8.76], [1.51, 11.39, 9.63], [3.03, 9.76, 10.53], [1.52, 9.76, 11.44], [-3.03, 4.88, 12.16], [-4.55, 6.51, 13.93], [0.0, 11.39, 14.66], [-4.56, 4.89, 15.58], [0.02, 9.76, 16.48], [-4.55, 4.92, 17.36], [-3.04, 4.96, 18.21], [1.61, 9.85, 19.01], [3.03, 4.88, 7.17], [4.55, 6.51, 7.83], [-0.0, 9.76, 8.76], [4.55, 4.88, 9.63], [-0.0, 9.76, 10.53], [-1.52, 9.76, 11.44], [-0.0, 11.39, 12.16], [4.55, 6.51, 13.93], [3.03, 4.87, 14.66], [-1.51, 11.38, 15.58], [-3.03, 9.75, 16.44], [-1.51, 11.35, 17.36], [-0.0, 11.39, 18.29], [-1.43, 9.67, 18.97], [3.03, 8.14, 7.17], [-1.52, 3.25, 7.83], [6.06, 6.51, 8.76], [4.55, 8.14, 9.63], [6.07, 6.51, 10.53], [4.55, 6.51, 11.44], [-0.0, 1.63, 12.16], [-1.52, 3.25, 13.93], [3.03, 8.14, 14.65], [4.55, 8.14, 15.56], [3.04, 6.49, 16.45], [4.53, 8.12, 17.32], [-0.06, 1.62, 18.22], [4.46, 6.41, 19.0], [0.63, 6.8, 31.23], [-0.58, 9.4, 31.13], [1.23, 8.75, 29.21], [-1.2, 7.45, 29.23], [0.62, 6.8, 27.2], [-0.59, 9.4, 27.19], [1.24, 8.73, 25.17], [-1.19, 7.45, 25.2], [0.55, 6.81, 23.1], [-0.66, 9.5, 23.14], [0.96, 8.46, 21.08], [-1.5, 7.57, 21.31], [-0.59, 2.89, 31.23], [-1.8, 5.49, 31.13], [0.02, 4.84, 29.21], [-2.41, 3.54, 29.23], [-0.59, 2.89, 27.2], [-1.8, 5.49, 27.19], [0.01, 4.85, 25.17], [-2.4, 3.52, 25.18], [-0.51, 2.89, 23.1], [-1.83, 5.45, 23.21], [0.01, 4.87, 21.0], [-2.51, 3.48, 21.26], [4.27, 5.5, 31.23], [3.06, 8.1, 31.13], [4.87, 7.45, 29.21], [2.44, 6.14, 29.23], [4.26, 5.49, 27.2], [3.05, 8.09, 27.19], [4.86, 7.46, 25.17], [2.43, 6.16, 25.18], [4.36, 5.61, 23.19], [3.05, 8.1, 23.15], [-0.93, 1.26, 21.08], [2.55, 6.2, 21.25], [-3.01, 8.1, 31.23], [1.84, 4.19, 31.13], [-2.41, 10.05, 29.21], [1.23, 2.24, 29.23], [-3.02, 8.1, 27.2], [1.84, 4.19, 27.19], [-2.4, 10.12, 25.26], [1.22, 2.24, 25.2], [-3.03, 8.09, 23.41], [1.86, 4.24, 23.21], [-2.49, 10.32, 21.23], [1.54, 2.13, 21.3], [1.84, 10.7, 31.23], [-5.44, 6.79, 31.13], [-3.62, 6.14, 29.21], [0.02, 11.35, 29.23], [1.84, 10.7, 27.2], [-5.44, 6.79, 27.19], [-3.63, 6.07, 25.25], [0.01, 11.35, 25.19], [1.73, 10.59, 23.18], [-5.37, 6.69, 23.12], [-3.52, 5.85, 21.19], [-0.01, 11.4, 20.73]], "relaxed_positions_A": [[-3.04, 4.88, 7.17], [-1.52, 6.51, 7.83], [-0.0, 3.25, 8.76], [-1.52, 4.88, 9.63], [-0.0, 3.25, 10.53], [-1.52, 3.26, 11.44], [0.0, 4.88, 12.16], [-1.52, 6.51, 13.93], [-3.03, 4.89, 14.69], [-1.51, 4.89, 15.61], [-3.03, 3.26, 16.47], [-1.51, 4.91, 17.39], [0.0, 4.88, 18.33], [-1.58, 3.27, 19.03], [-3.04, 8.14, 7.17], [-1.52, 9.76, 7.83], [-0.0, 6.51, 8.76], [-1.52, 8.14, 9.63], [-0.0, 6.51, 10.53], [-1.52, 6.51, 11.44], [0.0, 8.14, 12.16], [-1.52, 9.76, 13.93], [-3.03, 8.14, 14.66], [-1.5, 8.14, 15.57], [-3.03, 6.52, 16.46], [-1.5, 8.12, 17.33], [0.06, 8.14, 18.24], [-1.5, 6.58, 19.03], [-0.0, 1.63, 7.17], [1.51, 3.25, 7.83], [-3.04, 6.51, 8.76], [1.51, 1.63, 9.63], [-3.03, 6.51, 10.53], [-4.55, 6.51, 11.44], [-3.03, 8.14, 12.16], [1.52, 3.25, 13.93], [-0.01, 1.63, 14.66], [1.5, 1.63, 15.58], [6.05, 6.51, 16.49], [1.5, 1.64, 17.33], [-3.03, 8.13, 18.13], [-4.62, 6.62, 19.01], [-0.0, 4.88, 7.17], [1.51, 6.51, 7.83], [3.03, 3.25, 8.76], [1.51, 4.88, 9.63], [3.03, 3.25, 10.53], [1.52, 3.26, 11.44], [3.03, 4.88, 12.16], [1.52, 6.51, 13.93], [-0.0, 4.88, 14.68], [1.51, 4.87, 15.61], [-0.02, 3.25, 16.49], [1.51, 4.85, 17.39], [3.04, 4.79, 18.22], [1.51, 3.18, 19.04], [-0.0, 8.14, 7.17], [1.51, 9.76, 7.83], [3.03, 6.51, 8.76], [1.51, 8.14, 9.63], [3.03, 6.51, 10.53], [1.52, 6.51, 11.44], [3.03, 8.14, 12.16], [1.52, 9.76, 13.93], [0.0, 8.13, 14.65], [1.52, 8.14, 15.57], [0.02, 6.51, 16.49], [1.53, 8.15, 17.33], [3.03, 8.14, 18.16], [1.57, 6.49, 19.02], [-0.0, 11.39, 7.17], [-4.55, 6.51, 7.83], [3.03, 9.76, 8.76], [1.51, 11.39, 9.63], [3.03, 9.76, 10.53], [1.52, 9.76, 11.44], [-3.03, 4.88, 12.16], [-4.55, 6.51, 13.93], [0.0, 11.39, 14.67], [-4.56, 4.89, 15.6], [0.02, 9.76, 16.49], [-4.56, 4.93, 17.38], [-3.04, 4.97, 18.23], [1.62, 9.84, 19.02], [3.03, 4.88, 7.17], [4.55, 6.51, 7.83], [-0.0, 9.76, 8.76], [4.55, 4.88, 9.63], [-0.0, 9.76, 10.53], [-1.52, 9.76, 11.44], [0.0, 11.39, 12.16], [4.55, 6.51, 13.93], [3.03, 4.87, 14.69], [-1.51, 11.38, 15.6], [-3.03, 9.75, 16.46], [-1.51, 11.34, 17.38], [-0.0, 11.39, 18.34], [-1.44, 9.64, 19.01], [3.03, 8.14, 7.17], [-1.52, 3.25, 7.83], [6.06, 6.51, 8.76], [4.55, 8.14, 9.63], [6.07, 6.51, 10.53], [4.55, 6.51, 11.44], [0.0, 1.63, 12.16], [-1.52, 3.25, 13.93], [3.03, 8.14, 14.66], [4.55, 8.14, 15.58], [3.03, 6.5, 16.47], [4.54, 8.12, 17.33], [-0.06, 1.62, 18.24], [4.44, 6.43, 19.02], [0.63, 6.8, 31.25], [-0.58, 9.4, 31.15], [1.24, 8.75, 29.23], [-1.19, 7.45, 29.25], [0.63, 6.8, 27.22], [-0.59, 9.4, 27.21], [1.25, 8.77, 25.18], [-1.17, 7.45, 25.22], [0.55, 6.84, 23.13], [-0.65, 9.49, 23.15], [0.95, 8.53, 21.14], [-1.53, 7.54, 21.33], [-0.59, 2.9, 31.25], [-1.79, 5.5, 31.15], [0.02, 4.85, 29.23], [-2.41, 3.54, 29.25], [-0.59, 2.89, 27.22], [-1.8, 5.5, 27.21], [0.02, 4.85, 25.16], [-2.38, 3.53, 25.2], [-0.5, 2.86, 23.13], [-1.79, 5.45, 23.21], [0.01, 4.87, 21.06], [-2.48, 3.44, 21.31], [4.27, 5.5, 31.25], [3.06, 8.1, 31.15], [4.88, 7.45, 29.23], [2.45, 6.15, 29.25], [4.27, 5.5, 27.22], [3.05, 8.1, 27.21], [4.86, 7.42, 25.19], [2.42, 6.16, 25.21], [4.36, 5.58, 23.24], [3.06, 8.1, 23.2], [-0.91, 1.19, 21.14], [2.53, 6.25, 21.29], [-3.01, 8.1, 31.25], [1.85, 4.19, 31.15], [-2.4, 10.05, 29.23], [1.23, 2.24, 29.25], [-3.01, 8.1, 27.22], [1.84, 4.19, 27.21], [-2.4, 10.12, 25.27], [1.21, 2.24, 25.22], [-3.02, 8.09, 23.44], [1.82, 4.25, 23.22], [-2.51, 10.39, 21.26], [1.58, 2.16, 21.32], [1.84, 10.71, 31.25], [-5.43, 6.8, 31.15], [-3.62, 6.15, 29.23], [0.02, 11.35, 29.25], [1.84, 10.7, 27.22], [-5.44, 6.8, 27.21], [-3.63, 6.08, 25.27], [0.02, 11.35, 25.22], [1.74, 10.63, 23.23], [-5.38, 6.7, 23.14], [-3.52, 5.79, 21.23], [-0.0, 11.4, 20.71]], "largest_force_eV_per_A": 0.049}, "run_times": ["structure search with the learned potential PET-MAD and D3 (172 atoms): 197 s on 16 vCPUs (Intel Xeon).", "r²SCAN+rVV10 relaxation of a slab in our DFT code, 4 runs (60 to 172 atoms): 171 to 453 s each on 16 vCPUs (Intel Xeon).", "r²SCAN+rVV10 single point of a slab in our DFT code, 3 runs (60 to 172 atoms): 122 to 476 s each on 16 vCPUs (Intel Xeon)."]}